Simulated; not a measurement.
{"formula": "Rb4Ag2SbP", "space_group": "Amm2", "property": "relaxed structure and formation energy", "method": {"name": "r²SCAN+rVV10", "program": "dft"}, "notes": ["A learned potential took the relaxation's first steps, and DFT finished it. No distortion of lower symmetry was looked for, except any that an order of spins or orbitals brings, so the crystal may be unstable against one.", "The values with spin–orbit coupling rest on a further run, with no atom moved. All the others leave it out.", "The hull is built from a list of measured and predicted phases of these elements, in the same method. Most of those were relaxed by a learned potential and then loosely by DFT, which in a few left the potential's cell as it was.", "In our tests the cohesive energies of 22 transition metals missed by 0.4 eV per atom on average, and a compound carries its elements' errors in proportion.", "A label such as Rb1 counts that element's sites, in the structure's order.", "The formation energy is relative to bcc Rb, fcc Ag, rhombohedral Sb and black P (measured enthalpies usually start from red P or else from white P, which lies higher).", "Our list of phases has no other structure of this formula, so none was compared.", "The gap in r²SCAN+rVV10 is typically 20 to 30% too narrow, by our tests."], "values": {"formation_energy_eV_per_atom": -0.433, "energy_above_hull_meV_per_atom": 8, "cohesive_energy_eV_per_atom": 2.43, "band_gap_eV": 1.46, "gap_is_direct": true, "least_direct_gap_eV": 1.46, "density_g_per_cm3": 4.37, "volume_Å3_per_atom": 33.74, "magnetic_order": "none", "formation_energy_with_spin_orbit_eV_per_atom": -0.433, "band_gap_with_spin_orbit_eV": 1.44, "least_direct_gap_with_spin_orbit_eV": 1.44, "dimensions_of_bonding": 3, "is_polar": true, "nearest_neighbours_Å": {"Ag–P": 2.44, "Ag–Sb": 2.69, "Rb–Rb": 3.47, "Rb–P": 3.57}, "neighbours": {"Rb1": "7 Rb (1 at 3.47 and 6 at 3.93 to 4.44 Å), 4 Ag (2 at 3.61 and 2 at 4.17 Å), 2 Sb at 3.63 and 3.75 Å and 2 P at 3.67 Å", "Rb2": "2 P at 3.57 and 3.59 Å, 5 Rb (1 at 3.72, 2 at 3.93 and 2 at 3.96 Å), 2 Sb at 3.79 Å and 4 Ag (2 at 3.86 and 2 at 3.89 Å)", "Ag": "1 P at 2.44 Å, 1 Sb at 2.69 Å, 1 Ag at 2.93 Å and 8 Rb at 3.61 to 4.17 Å [1 more Ag at 3.36 Å]", "Sb": "2 Ag at 2.69 Å (77° apart) and 8 Rb (2 at 3.63, 2 at 3.75 and 4 at 3.79 Å)", "P": "2 Ag at 2.44 Å (74° apart) and 8 Rb (2 at 3.57, 2 at 3.59 and 4 at 3.67 Å)"}, "lowest_mixture_of_other_formulas": [{"formula": "Rb3Ag3P2", "space_group": "R-3m", "share_of_atoms": 0.5, "formation_energy_eV_per_atom": -0.384, "structure_is_from": "OQMD"}, {"formula": "Rb5AgSb2", "space_group": "R-3m", "share_of_atoms": 0.5, "formation_energy_eV_per_atom": -0.5, "structure_is_from": "Alexandria"}], "energy_above_that_mixture_meV_per_atom": 8}, "structure": {"cell": {"a": 6.299, "b": 10.586, "c": 8.095}, "sites": [["Rb", "4d", 0, 0.1638, 0], ["Rb", "4e", 0.5, 0.1758, 0.289], ["Ag", "4c", 0.2671, 0, 0.6694], ["Sb", "2a", 0, 0, 0.4103], ["P", "2b", 0.5, 0, 0.9102]], "relaxed_in": "r²SCAN+rVV10", "before_relaxation": {"source": "a calculated one from the Open Quantum Materials Database", "space_group": "Amm2", "cell": {"a": 6.524, "b": 10.797, "c": 8.14}, "sites": [["Rb", "4d", 0, 0.1648, 0], ["Rb", "4e", 0.5, 0.1757, 0.2956], ["Ag", "4c", 0.2692, 0, 0.6698], ["Sb", "2a", 0, 0, 0.4136], ["P", "2b", 0.5, 0, 0.9088]]}}, "notes_on_the_results": {"notes": ["No moments survive from a start with parallel spins.", "The band gap is direct, at Γ."], "on_the_method": {"known_error": "On compounds with a large volume per atom in our tests, it missed measured formation enthalpies by 0.06 eV per atom and volumes by 1.7% on average. Its competing phases and elements may have used any of our builds. Put on one zero, their energies agreed within 0.13 meV per atom in nine of ten, but about one magnetic run in fifty ended in another state."}}, "run_times": {"relaxation_and_ground_state": ["The learned potential PET-MAD, first guess at the structure, which DFT may not use (8 atoms): 16 s on 4 vCPUs (AMD EPYC).", "r²SCAN+rVV10 single point, 3 runs (8 atoms): from 9 s (24 k-points) to 29 s (144 k-points) on 4 vCPUs (Intel Xeon), summing to 66 s.", "r²SCAN+rVV10 relaxation (8 atoms, 36 k-points, 6 steps): 25 s on 4 vCPUs (Intel Xeon).", "r²SCAN+rVV10 single point with band energies, 2 runs (8 atoms, 36 k-points): 17 s (bands at 4 k-points) and 26 s (bands at 53 k-points) on 4 vCPUs (Intel Xeon).", "r²SCAN+rVV10+SOC single point with band energies (8 atoms, 24 k-points, bands at 10 k-points): 15 s on 16 vCPUs (Intel Xeon).", "Together these used 14 vCPU-minutes."]}}